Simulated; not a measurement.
{"formula": "Zr2CuAuIn2", "space_group": "Pm", "property": "Mössbauer parameters", "of": {"nucleus": "197Au"}, "method": {"name": "r²SCAN", "program": "dft", "known_error": "Those of linear gold(I) were 11 to 38% too small, and those of square-planar gold(III) up to 1.9 mm/s off, most of all where the measured one is near zero."}, "notes": ["Spin–orbit coupling is left out, which can move the gradients at and beside Au and In. In our tests it moved some heavy elements' by next to nothing, and Bi's in Bi₂Se₃ by over half.", "Where the asymmetry is near 1, the signs and Vzz's axis say little.", "The line was fitted to shifts from −1.47 to +2.45 mm/s, so one outside that range may be further off.", "The remaining notes are on the crystal's structure and ground state.", "In an intermetallic compound, boride, carbide or silicide of a transition metal, the gap in r²SCAN can be too wide as well as too narrow."], "values": {"sites": {"Au1": {"isomer_shift_mm_per_s": null, "quadrupole_splitting_mm_per_s": 0.39, "Vzz_1e21_V_per_m2": 3.62, "asymmetry": 0.41, "Vzz_axis": "along its bonds to In and Zr"}, "Au2": {"isomer_shift_mm_per_s": null, "quadrupole_splitting_mm_per_s": -0.2, "Vzz_1e21_V_per_m2": -1.86, "asymmetry": 0.32, "Vzz_axis": "at 28° to its shortest bond (to Zr)"}, "Au3": {"isomer_shift_mm_per_s": null, "quadrupole_splitting_mm_per_s": -0.16, "Vzz_1e21_V_per_m2": -1.28, "asymmetry": 0.95, "Vzz_axis": "at 30° to its shortest bond (to Zr)"}, "Au4": {"isomer_shift_mm_per_s": null, "quadrupole_splitting_mm_per_s": 0.32, "Vzz_1e21_V_per_m2": 2.86, "asymmetry": 0.53, "Vzz_axis": "along its bonds to In and Zr"}}}, "structure": {"cell": {"a": 7.779, "b": 4.48, "c": 14.864, "beta": 99.83}, "sites": [["Zr", "1a", 0, 0, 0], ["Zr", "1a", 0.243, 0, 0.7503], ["Zr", "1a", 0.4917, 0, 0.5016], ["Zr", "1a", 0.7463, 0, 0.2439], ["Zr", "1b", 0.0036, 0.5, 0.5028], ["Zr", "1b", 0.2456, 0.5, 0.2437], ["Zr", "1b", 0.5006, 0.5, 0.0031], ["Zr", "1b", 0.7572, 0.5, 0.7548], ["Cu", "1a", 0.185, 0, 0.5645], ["Cu", "1a", 0.6869, 0, 0.0614], ["Cu", "1a", 0.9389, 0, 0.8149], ["Cu", "1b", 0.1859, 0.5, 0.0607], ["Au", "1a", 0.4331, 0, 0.3098], ["Au", "1b", 0.4366, 0.5, 0.8142], ["Au", "1b", 0.686, 0.5, 0.5653], ["Au", "1b", 0.9357, 0.5, 0.3103], ["In", "1a", 0.1234, 0, 0.3805], ["In", "1a", 0.3706, 0, 0.1172], ["In", "1a", 0.6352, 0, 0.8795], ["In", "1a", 0.8832, 0, 0.6303], ["In", "1b", 0.1177, 0.5, 0.8784], ["In", "1b", 0.3634, 0.5, 0.624], ["In", "1b", 0.6235, 0.5, 0.3754], ["In", "1b", 0.8723, 0.5, 0.1173]], "relaxed_in": "r²SCAN", "starting_structure": "a calculated one from the Open Quantum Materials Database"}, "ground_state": {"method": "r²SCAN", "program": "dft", "energy_above_hull_meV_per_atom": 16, "magnetic_order": "none"}, "notes_on_the_results": {"notes": ["The parameters are for atoms at rest. Velocities are for the γ ray of 77.3 keV. The splitting has the sign of eQVzz, for the ground level's tabulated quadrupole moment Q of +547 mb (Stone, IAEA, INDC(NDS)-0833, 2021). A site's number counts its element's sites in the structure's order.", "At Au1 the isomer shift comes out as +5.92 mm/s.", "At Au2 the isomer shift comes out as +5.94 mm/s.", "At Au3 the isomer shift comes out as +5.86 mm/s.", "At Au4 the isomer shift comes out as +5.90 mm/s.", "By Löwdin's projections in the DFT code, Au1's d orbitals hold 9.44 electrons, and dxy + dx²−y² − (dxz + dyz)/2 − dz² is 0.00, with z along the axis of Vzz; Au2's d orbitals hold 9.44 electrons, and dxy + dx²−y² − (dxz + dyz)/2 − dz² is +0.01, with z along the axis of Vzz; Au4's d orbitals hold 9.44 electrons, and dxy + dx²−y² − (dxz + dyz)/2 − dz² is 0.00, with z along the axis of Vzz. These counts move charge from anions to cations, so they compare only between sites with like neighbours, and to about 0.03 electron. A positive imbalance makes Vzz more positive, but uneven p orbitals, which aren't counted, often outweigh it.", "The isomer shift is against a source in Pt, from the density at the nucleus by a straight line that is fitted to the measured shifts of 12 sites. It misses those by nearly a fifth of their range, so the shift isn't given as a value.", "The remaining notes are on the crystal's structure and ground state.", "Spin–orbit coupling takes the ground state's density of states at the Fermi level from 0.00 to 0.03 per eV per atom."]}, "run_times": {"this_property": ["r²SCAN single point with electric field gradients (24 atoms, 336 k-points): 86 s on 16 vCPUs (Intel Xeon).", "r²SCAN single point with electric field gradients on a coarser k-mesh as a check (24 atoms, 210 k-points): 62 s on 16 vCPUs (Intel Xeon).", "r²SCAN single point (24 atoms, 210 k-points): 3.4 min on 16 vCPUs (Intel Xeon).", "Together these used 94 vCPU-minutes."]}}